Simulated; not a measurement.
{"formula": "Cs2CaMnCl6", "space_group": "Fm-3m", "property": "orbital make-up of the electronic states", "method": {"name": "r²SCAN+U+rVV10 (U = 1.7 eV on Mn), with Löwdin's projections of the states", "program": "our DFT code", "known_error": "In our tests on eleven compounds of Cr to Ni, VASP's U, which acts on other orbitals than our DFT code's, gave the d states 1 to 9 points more of the valence edge, in one made the lowest empty state another band's, and moved the d states' centre up by up to 0.4 eV and the anion's p down by up to 0.6 in the five where those were compared, while another choice of orbitals often changes a share by 10 to 60% of itself."}, "notes": ["Our DFT code projects the states on free atoms' orbitals, made orthogonal by Löwdin's method, and our own script averages over energy, so counts and shares are approximate.", "A shell's centre is the mean energy of the middle 80% of its filled states, over all its element's atoms, and its marks are the means around their 10% and 90% points. Its count includes its share of the bonds, so a formally empty shell has one too.", "Energies are from the valence-band top, and states are counted down to −12 eV, or −17 for Cs 5p and Cl 3p. A shell may have gaps between its marks, so its centre is a mean and needn't be a level. Weight in a distant band can pull a mark far out, and the centre too.", "The U lowers the filled states of the shell that it acts on and raises the empty ones, so these figures depend on its size.", "The shares of the highest filled and the lowest empty state are means over any states that are degenerate with them. Those within 0.3 eV can differ, since a flatter band nearby can outweigh that state.", "The rest of the states lies in shells that aren't named, such as most elements' outer s, or in no orbital, as between the atoms. Most metals' empty p shells aren't projected on, so their neighbours' counts and shares take in part of that weight.", "The empty d shell of Ca is projected on for the shares, and not for the counts.", "The empty d shell of Cs isn't projected on, so the other atoms' shares take in part of that weight.", "The d shell of Ca is wide enough to take in part of the neighbours' states, so its weight in the filled states can be too high.", "These states are calculated without spin–orbit coupling, which would split Cs 5p.", "The remaining notes are on the crystal's structure and ground state.", "In our tests on five chlorides and bromides, the gap in r²SCAN with a U was up to 1.5 eV too narrow.", "r²SCAN+U+rVV10 can choose the wrong magnetic order, or give one to a crystal that really has none."], "structure": {"cell": {"a": 10.443}, "sites": [["Cs", "8c", 0.25, 0.25, 0.25], ["Ca", "4a", 0, 0, 0], ["Mn", "4b", 0.5, 0.5, 0.5], ["Cl", "24e", 0.2577, 0, 0]], "relaxed_in": "r²SCAN+U+rVV10 (U = 1.7 eV on Mn)", "starting_structure": "a calculated one from the Alexandria database"}, "values": {"filled_shells": {"Cs 5p": {"electrons_per_atom": 6.0, "centre_eV": -6.32, "lower_mark_eV": -6.4, "upper_mark_eV": -6.1}, "Mn 3d": {"electrons_per_atom": 5.2, "centre_eV": -2.4, "lower_mark_eV": -3.6, "upper_mark_eV": -0.3}, "Cl 3p": {"electrons_per_atom": 5.7, "centre_eV": -1.68, "lower_mark_eV": -3.2, "upper_mark_eV": -0.8}}, "shares_within_0.3_eV_of_the_valence_band_top_percent": {"Cl 3p": 57, "Mn 3d": 37, "Ca 3d": 2, "the rest": 3}, "shares_within_0.3_eV_of_the_conduction_band_bottom_percent": {"Mn 3d": 86, "Ca 3d": 5, "Cl 3p": 2, "the rest": 7}, "shares_of_the_highest_filled_state_percent": {"Cl 3p": 59, "Mn 3d": 36, "Ca 3d": 3, "the rest": 2}, "shares_of_the_lowest_empty_state_percent": {"Mn 3d": 77, "Ca 3d": 12, "Cl 3p": 1, "the rest": 10}}, "ground_state": {"method": "r²SCAN+U+rVV10", "program": "our DFT code", "energy_above_hull_meV_per_atom": 0, "magnetic_order": "antiferromagnetic"}, "notes_on_the_results": {"notes": ["The highest energy at which Cs 5p holds most of the states is −6.19 eV, and the next band begins 2.00 eV above that.", "The remaining notes are on the crystal's structure and ground state.", "The spins lie 7.4 Å or more apart and hardly couple, so they would be paramagnetic at all but the lowest temperatures."]}, "run_times": {"this_property": ["Our DFT code, r²SCAN+U+rVV10 single point with density of states, 2 runs (20 atoms, 4×4×4 k-mesh, 9×9×9 k-mesh for the density of states, spin-polarised): 33 to 94 s each on 16 vCPUs.", "Of these, the runs added for the analysis of the shells (methods run: r²SCAN+U+rVV10) used 25 vCPU-minutes.", "Of these, the runs added for the analysis of the band edges (methods run: r²SCAN+U+rVV10) used 8.8 vCPU-minutes.", "A calculation may also rest on runs that weren't added for it."]}}